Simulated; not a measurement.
{"formula": "Zn2InSbO6", "space_group": "R3", "property": "orbital make-up of the electronic states", "method": {"name": "r²SCAN, with Löwdin's projections of the states", "program": "our DFT code", "known_error": "In our tests on 61 crystals, our DFT code and VASP agreed within 0.05 eV on a centre and 1 point on a share nine times in ten, but another choice of orbitals often changes a share by 10 to 60% of itself, and typically moves a centre by 0.1 eV, or by 0.3 for an early metal's d and 0.7 for a metal's p."}, "notes": ["Our DFT code projects the states on free atoms' orbitals, made orthogonal by Löwdin's method, and our own script averages over energy, so counts and shares are approximate.", "A shell's centre is the mean energy of the middle 80% of its filled states, over all its element's atoms, and its marks are the means around their 10% and 90% points. Its count includes its share of the bonds, so a formally empty shell has one too.", "What a shell has below the lowest energy that is counted, as in the 2s bands of N, O and F, is left out, so its count can be short.", "In our tests against measurement (in arXiv:1505.05245 and arXiv:2007.11150), r²SCAN put the d states of Zn and Cd 1.6 to 3.2 eV too high.", "Energies are from the valence-band top, and states are counted down to −12 eV, or −17 for Zn 3d, In 5s and Sb 5s. A shell may have gaps between its marks, so its centre is a mean and needn't be a level. Weight in a distant band can pull a mark far out, and the centre too.", "The shares of the highest filled and the lowest empty state are means over any states that are degenerate with them. Those within 0.3 eV can differ, since a flatter band nearby can outweigh that state.", "These states are calculated without spin–orbit coupling, which would split In 5p and Sb 5p.", "The remaining notes are on the crystal's structure and ground state.", "The gap of an oxide of Zn, Cd, In or tetravalent Sn in r²SCAN is often half the real one."], "caution": "Some of these results are doubtful; see the notes after them.", "values": {"filled_shells": {"Zn 3d": {"electrons_per_atom": 9.9, "centre_eV": -4.15, "lower_mark_eV": -5.2, "upper_mark_eV": -2.1}, "In 5s": {"electrons_per_atom": 0.5, "centre_eV": -5.2, "lower_mark_eV": -7.2, "upper_mark_eV": -2.5}, "In 5p": {"electrons_per_atom": 0.7, "centre_eV": -3.75, "lower_mark_eV": -6.0, "upper_mark_eV": -1.5}, "Sb 5s": {"electrons_per_atom": 0.7, "centre_eV": -7.97, "lower_mark_eV": -8.8, "upper_mark_eV": -5.6}, "Sb 5p": {"electrons_per_atom": 1.1, "centre_eV": -4.6, "lower_mark_eV": -6.0, "upper_mark_eV": -2.4}, "O 2p": {"electrons_per_atom": 5.1, "centre_eV": -2.47, "lower_mark_eV": -5.6, "upper_mark_eV": -0.4}}, "shares_within_0.3_eV_of_the_valence_band_top_percent": {"O 2p": 84, "Zn 3d": 14, "the rest": 2}, "shares_within_0.3_eV_of_the_conduction_band_bottom_percent": {"In 5s": 19, "Sb 5s": 16, "O 2p": 12, "In 5p": 1, "the rest": 51}, "shares_of_the_highest_filled_state_percent": {"O 2p": 82, "Zn 3d": 16, "the rest": 1}, "shares_of_the_lowest_empty_state_percent": {"In 5s": 20, "Sb 5s": 16, "O 2p": 7, "the rest": 56}}, "structure": {"cell": {"a": 5.281, "c": 14.074}, "sites": [["Zn", "3a", 0, 0, 0], ["Zn", "3a", 0, 0, 0.4951], ["In", "3a", 0, 0, 0.218], ["Sb", "3a", 0, 0, 0.7113], ["O", "9b", 0.0022, 0.7089, 0.6197], ["O", "9b", 0.0271, 0.339, 0.7808]], "relaxed_in": "r²SCAN", "starting_structure": "a calculated one, made by putting other elements into a structure from the Materials Project or the Crystallography Open Database and relaxing it with the learned potential PET-OMat"}, "ground_state": {"method": "r²SCAN", "program": "our DFT code", "energy_above_hull_meV_per_atom": 13, "magnetic_order": "none"}, "notes_on_the_results": {"notes": ["The rest of the states lies in shells that aren't named, such as most elements' outer s, or in no orbital, as between the atoms. At the conduction-band bottom it is so large that the named shells are a poor description. Most metals' empty p shells aren't projected on, so their neighbours' counts and shares take in part of that weight."]}, "run_times": {"this_property": ["Our DFT code, r²SCAN single point with density of states (10 atoms, 6×6×6 k-mesh, 13×13×13 k-mesh for the density of states): 22 s on 16 vCPUs (AMD EPYC)."]}}